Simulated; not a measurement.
{"formula": "AgMgF3", "space_group": "Pm-3m", "property": "lattice thermal conductivity", "of": {"temperature_K": 300}, "method": {"name": "harmonic phonons by finite displacements in r²SCAN", "program": "Our DFT code for the forces and phonopy 4.13 for the interpolation, with our own scripts for the force constants and sums", "known_error": "In our tests of r²SCAN, 11 of 136 crystals with a measured structure had an imaginary mode, and in 7 crystals whose lowest mode was at 20i to 73i cm⁻¹, VASP's lay within 9 cm⁻¹ of it."}, "notes": ["The remaining notes are on the crystal's structure and ground state.", "r²SCAN puts Cu's and Ag's filled d levels too high, so such a compound's gap is typically 1 to 2 eV too narrow, and can close."], "caution": "Some of these results are doubtful; see the notes after them.", "values": {"conductivity_W_per_m_K": null}, "structure": {"cell": {"a": 3.911}, "sites": [["Ag", "1a", 0, 0, 0], ["Mg", "1b", 0.5, 0.5, 0.5], ["F", "3c", 0, 0.5, 0.5]], "relaxed_in": "r²SCAN", "starting_structure": "a calculated one from the Alexandria database"}, "ground_state": {"method": "r²SCAN", "program": "our DFT code", "energy_above_hull_meV_per_atom": 15, "magnetic_order": "none"}, "notes_on_the_results": {"notes": ["No conductivity was calculated, since the Boltzmann equation needs every phonon to be real.", "There are imaginary modes at 3 of the 6 wavevectors that were calculated. The lowest calculated mode is 114i cm⁻¹ at R. It has 100% of its kinetic energy on F. F moves furthest. So the crystal would distort at 0 K, unless zero-point motion prevents it. Heat can make such a structure stable, which harmonic phonons can't show.", "The remaining notes are on the crystal's structure and ground state.", "The crystal lies 15 meV per atom above another structure of this formula, one from the Materials Project in space group R-3c."]}, "run_times": {"this_property": ["Our DFT code, r²SCAN single point, 16 runs: from 8 s (5 atoms, 256 k-points) to 69 s (20 atoms, 64 k-points) on 4 vCPUs (Intel Xeon), summing to 9.5 min.", "Our DFT code, r²SCAN DFPT permittivity and Born charges with their ground state (5 atoms, 128 k-points, further k-points of its own for the field's response): 11 s on 4 vCPUs (Intel Xeon).", "phonopy, phonon spectrum and thermal properties from given force constants (5 atoms): 2 s on 4 vCPUs (Intel Xeon).", "phonopy, phonon density of states from given force constants (5 atoms): 3 s on 4 vCPUs (AMD EPYC).", "Together these used 39 vCPU-minutes."]}}